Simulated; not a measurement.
{"material": "R-3m PdCoO₂(0001) on P-42₁c Pd₄Se(110)", "family": "joints between two conductors", "design": {"substrate": "Pd4Se", "film": "PdCoO2", "fit": 1}, "method": "One abrupt interface between two stoichiometric slabs in vacuum, at 0 K, with the film strained to the substrate. Indices are on the axes of each space group's standard setting. Each crystal was relaxed beforehand in r²SCAN+rVV10 in VASP. The learned potential PET-MAD ranked its faces and endings, and with D3 chose the arrangement, and but for magnetic metals and some other magnets set the film's thinning and inner displacements and each slab's far face, which DFT holds as they are. r²SCAN+rVV10 in our DFT code (PAW, 480 eV, dipole correction) relaxed up to 6 Å on each side of the interface, and the same atoms of each slab alone, for up to three pairs of endings. The values are those of the pair with the highest work of separation less the cost of its two cuts, which is the potential's less what the bare slabs gain in DFT.", "check_against_measurements": {"summary": "The works were compared with published values for 30 pairs. The 6 pairs of solid elements, whose values rest on estimated surface energies, were 0.27 J/m² off (root mean square), but the 24 of a metal on a carbide, nitride or boride, mostly measured as liquid drops and then raised by 28% (the median by which the solid metals' calculated surface energies exceed their liquids' measured surface tensions), were 1.3 J/m² too high on average, and their differences hardly beat predicting none (1.15 against 1.26 J/m²). The work functions of 41 faces, nearly all of elements, were 0.31 eV off, and 0.11 eV too low on average. Works between other compounds, and the distance, are unchecked. About a fifth of the library was added after this comparison: most of its magnets, ordered alloys and semimetals, every crystal of over 24 atoms, and those with Pr, Nd or a noble gas.", "properties": {"work of separation": {"bar": "missed, with an error in a change of 1.18 J/m², against a bar of 0.45 and 1.44 for predicting no change", "least_change_taken_as_resolved": "1.45 J/m²"}, "contact potential": {"bar": "missed, with an error in a change of 0.41 eV, against a bar of 0.30 and 0.82 for predicting no change", "least_change_taken_as_resolved": "0.45 eV"}}}, "warnings": ["Nothing tests how far the two crystals would react in time, or whether this interface could be grown. Other faces, endings or oxygen contents can give very different values."], "caution": "Some of these results are doubtful; see the notes after them.", "substrate": {"formula": "Pd4Se", "space_group": "P-42_1c", "lattice_lengths_A": [5.255, 5.255, 5.677], "face": "(110)", "cells_in_the_ending": 1, "outer_planes_before_relaxing": "Pd₂, Pd₂ at 0.8 Å, Pd₂ at 1.7 Å, Se₂ at 2.2 Å", "on_the_relaxed_bare_face": "each element's outermost atom lies at a depth of 0.0 Å for Pd and 2.0 Å for Se", "bare_work_function_eV": 4.68}, "film": {"formula": "PdCoO2", "space_group": "R-3m", "lattice_lengths_A": [2.817, 2.817, 17.74], "face": "(0001)", "cells_in_the_ending": 1, "outer_planes_before_relaxing": "Pd, O at 2.0 Å, Co at 3.0 Å", "on_the_relaxed_bare_face": "each element's outermost atom lies at a depth of 0.0 Å for Pd, 2.0 Å for O and 3.0 Å for Co", "note": "The lattice lengths are the unstrained crystal's, and the bare levels the strained film's.", "bare_work_function_eV": 4.43}, "fit": "12 cells of PdCoO₂(0001) on 2 of Pd₄Se(110), with [1-210] along [001], in 84.4 Å² and 176 atoms; the film is strained by +1.5% and +0.8% in the plane and −0.2% along its normal", "values": {"work_of_separation_J_per_m2": 3.7, "shortest_distance_across_A": 2.62, "contact_potential_eV": -0.24}, "standard_errors": {}, "definitions": {"work_of_separation_J_per_m2": "The energy to part the interface into two relaxed slabs, with the film still strained.", "shortest_distance_across_A": "The shortest distance between an atom of the substrate and one of the film.", "contact_potential_eV": "The film's work function less the substrate's, on the bare faces that join."}, "search": ["the learned potential PET-MAD, with D3's dispersion, relaxed 48 placings of 6 pairs of endings, and has a work of separation of 3.72 J/m² for this one", "Pd₄Se ends, before relaxing and in one cell of its face, in Pd₂, Pd₂ at 0.8 Å, Pd₂ at 1.7 Å, Se₂ at 2.2 Å", "PdCoO₂ ends, before relaxing and in one cell of its face, in Pd, O at 2.0 Å, Co at 3.0 Å"], "other_endings": ["in the same DFT with Pd₄Se ending in Pd₂, Pd₂ at 1.0 Å, Se₂ at 1.5 Å, Pd₂ at 2.0 Å, which ranks 0.32 J/m² behind: contact potential −0.34 eV and work of separation 3.31 J/m², with a bare work function of 4.77 eV for Pd₄Se and Pd–Se nearest across (its joined cell's furthest atom, of Se, moved 1.62 Å; less sure, for a rearranged joined cell and a slab that may have changed form)", "in the same DFT with Pd₄Se ending in Pd₂, Se₂ at 0.5 Å, Pd₂ at 1.0 Å, Pd₂ at 2.0 Å, which ranks 0.58 J/m² behind: contact potential −0.54 eV and work of separation 3.12 J/m², with a bare work function of 4.97 eV for Pd₄Se and Pd–Se nearest across (its joined cell's furthest atom, of Pd, moved 0.40 Å)"], "bonding": "shortest distance across 2.62 Å (Pd–Pd, the film's atom first); contacts within 1.17 times their covalent radii and 0.7 Å of both atoms' shortest: Pd–Pd 42.7 per nm² at 2.62–2.93 Å", "structure": {"cell_A": [[5.677, 0.0, 0.0], [0.0, 14.863, 0.0], [0.0, 0.0, 38.4]], "symbols": "Pd Pd Se Se Pd Pd Pd Pd Pd Pd Pd Pd Se Se Pd Pd Pd Pd Pd Pd Pd Pd Se Se Pd Pd Pd Pd Pd Pd Pd Pd Se Se Pd Pd Pd Pd Pd Pd Pd Pd Se Se Pd Pd Pd Pd Pd Pd Pd Pd Se Se Pd Pd Pd Pd Pd Pd Pd Pd Se Se Pd Pd Pd Pd Pd Pd Pd Pd Se Se Pd Pd Pd Pd Pd Pd O Co O Pd O Co O Pd O Co O Pd O Co O Pd O Co O Pd O Co O Pd O Co O Pd O Co O Pd O Co O Pd O Co O Pd O Co O Pd O Co O Pd O Co O Pd O Co O Pd O Co O Pd O Co O Pd O Co O Pd O Co O Pd O Co O Pd O Co O Pd O Co O Pd O Co O Pd O Co O Pd O Co O Pd", "substrate_atoms": 80, "positions_from_the_learned_potential_A": [[2.01, 1.44, 6.73], [4.84, 2.28, 6.73], [0.03, 14.83, 6.86], [2.86, 3.75, 6.87], [1.95, 5.93, 7.53], [4.79, 5.22, 7.52], [3.82, 0.42, 8.5], [0.98, 3.3, 8.5], [3.74, 3.24, 9.2], [0.9, 0.48, 9.2], [1.97, 5.21, 10.23], [4.81, 5.94, 10.24], [5.67, 3.7, 10.7], [2.83, 0.02, 10.7], [1.96, 2.25, 11.21], [4.79, 1.47, 11.21], [3.72, 4.24, 12.18], [0.88, 6.91, 12.18], [3.72, 6.91, 12.95], [0.88, 4.24, 12.95], [1.96, 1.47, 13.9], [4.8, 2.24, 13.9], [0.0, 0.0, 14.42], [2.84, 3.72, 14.42], [1.96, 5.96, 14.94], [4.8, 5.19, 14.94], [3.67, 0.54, 15.77], [0.83, 3.17, 15.76], [3.32, 3.1, 16.97], [0.44, 0.63, 17.02], [1.42, 5.23, 17.5], [4.34, 5.68, 17.5], [5.56, 3.1, 17.93], [2.7, 0.64, 17.94], [1.23, 1.86, 19.66], [4.09, 1.83, 19.64], [2.69, 4.33, 19.74], [1.14, 6.83, 19.77], [4.04, 6.86, 19.87], [5.48, 4.45, 19.84], [2.01, 8.87, 6.73], [4.84, 9.71, 6.73], [0.03, 7.4, 6.86], [2.86, 11.18, 6.87], [1.95, 13.36, 7.53], [4.79, 12.65, 7.52], [3.82, 7.85, 8.5], [0.98, 10.73, 8.5], [3.74, 10.68, 9.2], [0.9, 7.91, 9.2], [1.97, 12.64, 10.23], [4.81, 13.37, 10.24], [5.67, 11.13, 10.7], [2.83, 7.45, 10.7], [1.96, 9.68, 11.21], [4.79, 8.9, 11.21], [3.72, 11.67, 12.18], [0.88, 14.34, 12.18], [3.72, 14.34, 12.95], [0.88, 11.67, 12.95], [1.96, 8.91, 13.9], [4.8, 9.67, 13.9], [0.0, 7.43, 14.42], [2.84, 11.15, 14.42], [1.96, 13.39, 14.94], [4.8, 12.62, 14.94], [3.65, 8.05, 15.88], [0.79, 10.54, 15.86], [3.28, 10.6, 16.97], [0.5, 7.97, 16.94], [1.36, 12.91, 17.49], [4.15, 13.31, 17.51], [5.47, 11.05, 17.97], [2.66, 7.43, 17.96], [2.63, 9.29, 19.57], [5.47, 9.21, 19.6], [3.99, 11.71, 19.77], [5.53, 14.2, 19.71], [2.64, 14.08, 19.82], [1.24, 11.65, 19.84], [1.21, 6.79, 31.67], [2.63, 7.62, 30.82], [4.05, 8.45, 29.85], [4.05, 8.44, 27.88], [4.05, 8.45, 25.89], [1.21, 6.79, 24.95], [2.63, 7.63, 24.02], [2.62, 7.66, 21.97], [2.63, 9.27, 31.67], [4.05, 10.1, 30.82], [5.47, 10.93, 29.85], [5.47, 10.92, 27.88], [5.47, 10.92, 25.88], [2.63, 9.27, 24.94], [4.05, 10.09, 24.0], [4.05, 10.08, 21.91], [4.05, 6.79, 31.67], [5.47, 7.62, 30.82], [1.21, 8.45, 29.85], [1.21, 8.44, 27.88], [1.21, 8.45, 25.89], [4.05, 6.8, 24.95], [5.47, 7.63, 24.02], [5.49, 7.64, 21.96], [5.47, 9.27, 31.67], [1.21, 10.1, 30.82], [2.63, 10.93, 29.85], [2.63, 10.92, 27.88], [2.63, 10.92, 25.88], [5.47, 9.27, 24.94], [1.21, 10.09, 24.01], [1.2, 10.06, 21.94], [1.21, 11.75, 31.67], [2.63, 12.58, 30.82], [4.05, 13.4, 29.85], [4.05, 13.4, 27.88], [4.05, 13.4, 25.88], [1.21, 11.75, 24.94], [2.63, 12.58, 24.02], [2.63, 12.54, 21.97], [2.63, 14.23, 31.67], [4.05, 0.19, 30.82], [5.47, 1.02, 29.85], [5.47, 1.01, 27.88], [5.47, 1.01, 25.88], [2.63, 14.23, 24.94], [4.05, 0.19, 23.99], [4.07, 0.2, 21.92], [4.05, 11.75, 31.67], [5.47, 12.58, 30.82], [1.21, 13.4, 29.85], [1.21, 13.4, 27.88], [1.21, 13.4, 25.88], [4.05, 11.75, 24.94], [5.47, 12.58, 24.0], [5.46, 12.6, 21.95], [5.47, 14.23, 31.67], [1.21, 0.19, 30.82], [2.63, 1.02, 29.85], [2.63, 1.01, 27.88], [2.63, 1.01, 25.88], [5.47, 14.23, 24.93], [1.21, 0.19, 23.99], [1.2, 0.18, 21.92], [1.21, 1.84, 31.67], [2.63, 2.67, 30.82], [4.05, 3.49, 29.85], [4.05, 3.49, 27.88], [4.05, 3.48, 25.88], [1.21, 1.84, 24.93], [2.63, 2.67, 23.99], [2.64, 2.67, 21.92], [2.63, 4.32, 31.67], [4.05, 5.14, 30.82], [5.47, 5.97, 29.85], [5.47, 5.97, 27.88], [5.47, 5.96, 25.89], [2.63, 4.31, 24.94], [4.05, 5.15, 24.02], [4.04, 5.14, 21.98], [4.05, 1.84, 31.67], [5.47, 2.67, 30.82], [1.21, 3.49, 29.85], [1.21, 3.49, 27.88], [1.22, 3.48, 25.88], [4.05, 1.84, 24.93], [5.47, 2.67, 23.99], [5.48, 2.66, 21.91], [5.47, 4.32, 31.67], [1.21, 5.14, 30.82], [2.63, 5.97, 29.85], [2.63, 5.97, 27.88], [2.63, 5.96, 25.89], [5.47, 4.31, 24.94], [1.22, 5.15, 24.02], [1.26, 5.16, 21.97]], "relaxed_positions_A": [[2.01, 1.44, 6.73], [4.84, 2.28, 6.73], [0.03, 14.83, 6.86], [2.86, 3.75, 6.87], [1.95, 5.93, 7.53], [4.79, 5.22, 7.52], [3.82, 0.42, 8.5], [0.98, 3.3, 8.5], [3.74, 3.24, 9.2], [0.9, 0.48, 9.2], [1.97, 5.21, 10.23], [4.81, 5.94, 10.24], [5.67, 3.7, 10.7], [2.83, 0.02, 10.7], [1.96, 2.25, 11.21], [4.79, 1.47, 11.21], [3.72, 4.24, 12.18], [0.88, 6.91, 12.18], [3.72, 6.91, 12.95], [0.88, 4.24, 12.95], [1.96, 1.47, 13.9], [4.8, 2.24, 13.9], [0.0, 0.0, 14.42], [2.84, 3.72, 14.42], [1.96, 5.96, 14.94], [4.8, 5.19, 14.94], [3.68, 0.53, 15.79], [0.85, 3.18, 15.76], [3.49, 3.15, 16.85], [0.52, 0.6, 17.0], [1.52, 5.2, 17.5], [4.47, 5.73, 17.52], [5.65, 3.08, 17.96], [2.75, 0.7, 17.98], [1.26, 1.86, 19.69], [4.14, 1.86, 19.66], [2.7, 4.34, 19.78], [1.15, 6.84, 19.79], [4.05, 6.86, 19.91], [5.49, 4.46, 19.85], [2.01, 8.87, 6.73], [4.84, 9.71, 6.73], [0.03, 7.4, 6.86], [2.86, 11.18, 6.87], [1.95, 13.36, 7.53], [4.79, 12.65, 7.52], [3.82, 7.85, 8.5], [0.98, 10.73, 8.5], [3.74, 10.68, 9.2], [0.9, 7.91, 9.2], [1.97, 12.64, 10.23], [4.81, 13.37, 10.24], [5.67, 11.13, 10.7], [2.83, 7.45, 10.7], [1.96, 9.68, 11.21], [4.79, 8.9, 11.21], [3.72, 11.67, 12.18], [0.88, 14.34, 12.18], [3.72, 14.34, 12.95], [0.88, 11.67, 12.95], [1.96, 8.91, 13.9], [4.8, 9.67, 13.9], [0.0, 7.43, 14.42], [2.84, 11.15, 14.42], [1.96, 13.39, 14.94], [4.8, 12.62, 14.94], [3.65, 8.03, 15.88], [0.79, 10.56, 15.87], [3.31, 10.63, 16.94], [0.57, 7.94, 16.89], [1.46, 12.89, 17.5], [4.24, 13.31, 17.51], [5.47, 11.1, 17.97], [2.69, 7.37, 17.96], [2.65, 9.26, 19.56], [5.49, 9.22, 19.59], [4.0, 11.69, 19.8], [5.55, 14.2, 19.73], [2.66, 14.06, 19.8], [1.24, 11.65, 19.87], [1.22, 6.79, 31.7], [2.64, 7.62, 30.85], [4.06, 8.45, 29.88], [4.06, 8.44, 27.92], [4.06, 8.44, 25.93], [1.22, 6.79, 24.98], [2.64, 7.63, 24.04], [2.63, 7.66, 22.0], [2.64, 9.27, 31.7], [4.06, 10.1, 30.85], [5.48, 10.93, 29.88], [5.48, 10.92, 27.92], [5.48, 10.92, 25.92], [2.64, 9.27, 24.98], [4.06, 10.09, 24.02], [4.06, 10.1, 21.96], [4.06, 6.79, 31.7], [5.48, 7.62, 30.85], [1.22, 8.45, 29.88], [1.22, 8.44, 27.92], [1.22, 8.44, 25.93], [4.06, 6.79, 24.98], [5.48, 7.62, 24.04], [5.51, 7.66, 21.99], [5.48, 9.27, 31.7], [1.22, 10.1, 30.85], [2.64, 10.93, 29.88], [2.64, 10.92, 27.92], [2.64, 10.92, 25.92], [5.48, 9.27, 24.98], [1.22, 10.09, 24.03], [1.22, 10.09, 21.98], [1.22, 11.75, 31.7], [2.64, 12.58, 30.85], [4.06, 13.4, 29.88], [4.06, 13.4, 27.92], [4.06, 13.4, 25.92], [1.22, 11.75, 24.97], [2.64, 12.57, 24.05], [2.63, 12.56, 21.99], [2.64, 14.23, 31.7], [4.06, 0.19, 30.85], [5.48, 1.02, 29.88], [5.48, 1.01, 27.92], [5.48, 1.01, 25.92], [2.64, 14.22, 24.97], [4.06, 0.19, 24.01], [4.08, 0.19, 21.95], [4.06, 11.75, 31.7], [5.48, 12.58, 30.85], [1.22, 13.4, 29.88], [1.22, 13.4, 27.92], [1.22, 13.4, 25.92], [4.06, 11.75, 24.97], [5.48, 12.58, 24.03], [5.46, 12.59, 21.99], [5.48, 14.23, 31.7], [1.22, 0.19, 30.85], [2.64, 1.02, 29.88], [2.64, 1.01, 27.92], [2.64, 1.01, 25.92], [5.48, 14.23, 24.96], [1.22, 0.19, 24.02], [1.22, 0.15, 21.96], [1.22, 1.84, 31.7], [2.64, 2.67, 30.85], [4.06, 3.49, 29.88], [4.06, 3.49, 27.92], [4.06, 3.48, 25.92], [1.22, 1.83, 24.96], [2.65, 2.66, 24.02], [2.65, 2.65, 21.96], [2.64, 4.32, 31.7], [4.06, 5.14, 30.85], [5.48, 5.97, 29.88], [5.48, 5.97, 27.92], [5.48, 5.96, 25.92], [2.64, 4.31, 24.97], [4.07, 5.15, 24.05], [4.07, 5.15, 22.03], [4.06, 1.84, 31.7], [5.48, 2.67, 30.85], [1.22, 3.49, 29.88], [1.22, 3.49, 27.92], [1.22, 3.48, 25.92], [4.06, 1.84, 24.96], [5.48, 2.66, 24.02], [5.5, 2.66, 21.95], [5.48, 4.32, 31.7], [1.22, 5.14, 30.85], [2.64, 5.97, 29.88], [2.64, 5.97, 27.92], [2.64, 5.96, 25.92], [5.48, 4.31, 24.97], [1.22, 5.15, 24.04], [1.31, 5.13, 22.0]], "largest_force_eV_per_A": 0.024}, "notes_on_the_results": {"warnings": ["The joined cell has rearranged, moving an atom of Pd in Pd₄Se by 1.3 Å, and another search could end elsewhere."]}, "run_times": ["structure search with the learned potential PET-MAD and D3 (176 atoms): 423 s on 16 vCPUs (Intel Xeon).", "r²SCAN+rVV10 relaxation of a slab in our DFT code, 7 runs (80 to 176 atoms): 281 to 1,596 s each on 16 vCPUs (Intel Xeon).", "r²SCAN+rVV10 single point of a slab in our DFT code, 7 runs (80 to 176 atoms): 126 to 992 s each on 16 vCPUs (Intel Xeon)."]}